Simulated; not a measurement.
{"formula": "Sr3Ni4P4", "space_group": "Immm", "property": "Bader charges", "method": {"name": "r²SCAN, with Bader's analysis of the density", "program": "our DFT code", "known_error": "In our tests on over 100 crystals, our DFT code's and VASP's mean charges of an element differed by 0.01 e in the median, and by about 0.3 e at most, in perchlorates, where our DFT code's match a calculation with all the electrons."}, "notes": ["Sites are numbered by element in the order of the structure's list, and are given only where an element's atoms differ by 0.05 e or more.", "A Bader charge is not an oxidation state: in a salt it's usually smaller, and in an alloy it also counts how the atoms share the space.", "Our own script averages the atoms' charges, and gives any maximum of the density on a bond between two like atoms of a non-metal or metalloid to those atoms.", "Electrons between the atoms, as in an electride, count as an atom's unless the density has a maximum there."], "structure": {"cell": {"a": 3.979, "b": 4.24, "c": 22.834}, "sites": [["Sr", "2a", 0, 0, 0], ["Sr", "4j", 0.5, 0, 0.149], ["Ni", "4i", 0, 0, 0.2499], ["Ni", "4j", 0.5, 0, 0.4007], ["P", "4i", 0, 0, 0.4464], ["P", "4j", 0.5, 0, 0.3006]], "relaxed_in": "r²SCAN", "starting_structure": "a calculated one from the Alexandria database"}, "values": {"mean_charges_e": {"Sr": 1.36, "Ni": -0.09, "P": -0.92}, "charges_of_unlike_sites_e": {"Ni1": 0.06, "Ni2": -0.25, "P1": -0.99, "P2": -0.86}, "mean_basin_volumes_Å3": {"Sr": 16.9, "Ni": 14.6, "P": 20.9}}, "ground_state": {"method": "r²SCAN", "program": "our DFT code", "energy_above_hull_meV_per_atom": 79, "magnetic_order": "none"}, "run_times": {"this_property": ["Our DFT code, r²SCAN single point with Bader charges (11 atoms, 560 k-points): 17 s on 16 vCPUs (Intel Xeon)."]}}